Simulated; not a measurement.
{"formula": "LaIrGa6", "space_group": "P4/mmm", "property": "Mössbauer parameters", "of": {"nucleus": "193Ir"}, "method": {"name": "r²SCAN", "program": "dft", "known_error": "These runs use's own PAW data, which differ from the ground state's."}, "notes": ["Spin–orbit coupling is left out, which can move the gradients at and beside Ir. In our tests it moved some heavy elements' by next to nothing, and Bi's in Bi₂Se₃ by over half."], "values": {"sites": {"Ir": {"isomer_shift_mm_per_s": 0.15, "quadrupole_splitting_mm_per_s": 0.93, "Vzz_1e21_V_per_m2": 6.03, "asymmetry": 0, "Vzz_axis": "along c"}}}, "structure": {"cell": {"a": 4.321, "c": 8.086}, "sites": [["La", "1a", 0, 0, 0], ["Ir", "1b", 0, 0, 0.5], ["Ga", "2h", 0.5, 0.5, 0.1499], ["Ga", "4i", 0, 0.5, 0.333]], "relaxed_in": "r²SCAN", "starting_structure": "a calculated one from the Open Quantum Materials Database"}, "ground_state": {"method": "r²SCAN", "program": "dft", "energy_above_hull_meV_per_atom": 3, "magnetic_order": "none"}, "notes_on_the_results": {"notes": ["The parameters are for atoms at rest. Velocities are for the γ ray of 73 keV. The splitting has the sign of eQVzz, for the ground level's tabulated quadrupole moment Q of +751 mb (Stone, IAEA, INDC(NDS)-0833, 2021).", "By Löwdin's projections in the DFT code, Ir's d orbitals hold 8.20 electrons, and dxy + dx²−y² − (dxz + dyz)/2 − dz² is −0.02, with z along the axis of Vzz. These counts move charge from anions to cations, so they compare only between sites with like neighbours, and to about 0.03 electron. A positive imbalance makes Vzz more positive, but uneven p orbitals, which aren't counted, often outweigh it.", "The isomer shift is against Ir metal, from the density at the nucleus by a straight line that is fitted to the measured shifts of 7 sites. So few sites make the known error itself unsure, and five of them are complex ions, which we calculated in salts of our own choice."]}, "run_times": {"this_property": ["r²SCAN single point with electric field gradients (8 atoms, 2,560 k-points): 56 s on 4 vCPUs (Intel Xeon).", "r²SCAN single point with electric field gradients on a coarser k-mesh as a check (8 atoms, 1,210 k-points): 97 s on 4 vCPUs (Intel Xeon).", "r²SCAN single point (8 atoms, 576 k-points): 21 s on 4 vCPUs (AMD EPYC).", "Together these used 12 vCPU-minutes."]}}